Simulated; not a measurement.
{"subject": "Diffusion of one Ru adatom on Co(0001) with a quarter monolayer of C", "series": ["Adatoms on Co(0001) with a quarter monolayer of C, in which the adatom changes", "Ru adatoms on Co(0001), with a quarter monolayer of an adsorbate, in which the adsorbate changes"], "substrate": "The cell has Co₆₄C₄ and one adatom, in 10.06 × 10.06 Å at 60°, and is 23.3 Å high. It was cut from the hcp crystal (a = 2.516 Å in RPBE, and r²SCAN+rVV10's c/a of 1.626), with close-packed rows along x, and its lowest 32 atoms are held. The added element's arrangement is a chosen model, p(2×2) and begun in the hcp hollows, and wasn't compared with others, such as mixed, clustered or misfitted ones. In RPBE the slab's moments of over 0.3 μB are all parallel. The clean slab was relaxed in each semilocal method, also from one random shake, which found nothing lower by over 0.02 eV. No other reconstruction was tried, whatever the real face does.", "method": {"RPBE": "Plane-wave PAW in the DFT code, with a cutoff of 420 eV (the middle of a smooth one), 3 × 3 k-points centred on Γ, Gaussian smearing of 0.15 eV extrapolated to zero, and a dipole correction. Spin is collinear, with a free moment. Each site and saddle is converged to 0.03 eV/Å on DFT's own forces, and each saddle's DFT curvature along its path is negative or nearly zero, unless a doubt says otherwise. Forces had an SCF tolerance of 1e-6 eV an atom, which is looser than the default. Each energy had the default, and the program's search for lower electronic states. In a magnetic slab that search keeps the order of the slab's moments.", "r²SCAN+rVV10": "Converged in the same way at its own lattice constant (-2.1%), with a cutoff of 510 eV. Its points began at RPBE's, and it had no search of its own for other sites or paths.", "search": "The learned potential PET-OMat-S v1.0.0, corrected to this case's 20 RPBE points, proposed the structures. From 9 unlike places it found 4 sites and traced 8 paths between sites. Exchange with the surface's atoms isn't covered. Every energy here is DFT's, but which sites a saddle joins, and the stability of each point in other directions, rest on that corrected potential.", "left_out": "The energies have no zero-point or thermal part, and no spin–orbit coupling. The cell is neutral, and the surface has no defects but those named."}, "known_errors": ["No measurement on a strained, capped, alloyed or partly covered metal was compared. Against 87 measured barriers on flat faces, mostly of metals, r²SCAN+rVV10's median error is 26% (0.08 eV), more often too high than too low, which misses our mark of 20%. Between cases that share an adatom or a substrate and differ by over 0.1 eV, it has the right order in 169 of 186 pairs, with a mean error of 47% of the mean difference. The measurements have errors too, and those of different laboratories sometimes differ severalfold. On the 67 that all three have, the median errors are 25% in r²SCAN+rVV10, 26% in PBEsol and 19% in RPBE.", "Against 26 measured adsorption energies of metal atoms, nearly all on metals, r²SCAN+rVV10's median error is 26% (0.53 eV; always guessing the measured median gives 15%), and it binds too strongly in 21. That misses our mark of 10%.", "A harder search from other starts, begun on another potential, was made for 24 random cases of this sort. It changed none of 31 barriers by over 0.03 eV, and 2 more had a value in only one of the searches. Rearranged structures are only met by chance, and it met one over 0.1 eV below the usual search's lowest in 1 of those cases. In one its lowest site was 1.6 eV (20%) higher.", "In 15 random cases on flat metals, two more layers with a finer k-mesh and more vacuum changed barriers by a mean of 0.01 eV (2% of their mean size) and at most 0.03 eV, and adsorption energies by a mean of 0.04 eV (1% or less of their mean size) and at most 0.14 eV. In 1 case the larger cell gave no barrier. In one more the two cells' lowest sites were unlike structures, 2.8 eV apart.", "In 11 random cases on flat metals, a wider cell changed barriers by a mean of 0.01 eV (3% of their mean size) and at most 0.07 eV, and adsorption energies by a mean of 0.04 eV (1% of their mean size) and at most 0.11 eV. In one more the two cells' lowest sites were unlike structures, 1.1 eV apart."], "meanings": "An adsorption energy is from the clean slab and the free atom, and is negative where the atom binds. A barrier for hopping is the highest saddle on the lowest route that was found from the adatom's lowest site to a copy of it, less that site's energy. A structure counts as rearranged, and not as a site, if an atom of the slab has left its place, or if the adatom lies over 2 Å below where it would touch the slab from above (by covalent radii). The capping C isn't counted in that height, so a site may lie between the caps or under them. At a site the C may have moved to the next hollow, but not off the slab.", "doubts": ["Some of these results are doubtful; see the notes after them."], "energies_eV": {"barrier for hopping, in the easiest direction": {"RPBE": 1.255, "r²SCAN+rVV10": 1.549}, "adsorption energy": {"RPBE": -5.691, "r²SCAN+rVV10": -6.705}, "adsorption energy in the rearranged structure": {"RPBE": -6.49}}, "routes_in_RPBE": {"barrier for hopping, in the easiest direction": "Routes of this height span the whole plane. On the corrected potential one of them has 6 moves, of 1.0, 1.2, 1.6, 1.7, 1.2 and 1.0 Å, and advances by (2.5, 4.3) Å."}, "sites_and_saddles_in_RPBE": {"lowest site": {"nearest_neighbours_A": "2 C at 1.87, 2 Co at 2.57, 1 Co at 2.59", "height_over_the_clean_slab's_outermost_atom_A": 1.12, "most_displaced_atom_of_the_slab": "C, by 1.29 Å, with its neighbours 1 Co at 1.82, 1 Ru at 1.87, 1 Co at 1.92, 1 Co at 2.01 Å", "adatom's_Bader_charge_e": 0.43, "adatom's_Hirshfeld_moment_muB_along_the_top_layer's": 0.36, "change_in_the_work_function_eV": -0.87, "atoms_around_the_adatom_A": "Ru 0.00 0.00 0.00; C 0.03 -1.67 -0.83; C 1.46 0.81 -0.83; Co 0.18 1.43 -2.13; Co -1.15 -0.87 -2.13; Co 1.45 -0.83 -1.98; Co -2.25 1.30 -2.03; Co 0.19 -3.04 -2.03; Co 2.73 1.35 -2.03; Co 0.19 -0.11 -4.08"}, "saddle of the hop": {"energy_over_the_lowest_site_eV": 1.255, "nearest_neighbours_A": "1 C at 1.83, 1 Co at 2.37, 1 Co at 2.50, 1 Co at 2.60", "height_over_the_clean_slab's_outermost_atom_A": 0.98, "most_displaced_atom_of_the_slab": "C, by 0.89 Å", "adatom's_Bader_charge_e": 0.19, "adatom's_Hirshfeld_moment_muB_along_the_top_layer's": 1.0, "change_in_the_work_function_eV": -0.72, "adatom's_rough_share_of_the_motion_along_the_path": 0.3, "atoms_around_the_adatom_A": "Ru 0.00 0.00 0.00; C -0.89 -1.45 -0.68; Co -0.99 0.89 -1.96; Co 0.41 -1.39 -2.04; Co 1.56 0.81 -1.92; Co -2.22 -1.35 -1.91; Co 0.27 2.98 -1.90; Co 2.82 -1.35 -1.92; Co -0.93 -3.44 -1.89; Co -3.44 0.83 -2.01; Co -0.95 -0.60 -3.97; Co -2.16 2.99 -1.94; C 1.59 3.75 -0.96"}, "rearranged structure": {"energy_over_the_lowest_site_eV": -0.799, "nearest_neighbours_A": "3 C at 1.91, 2 Co at 2.58, 1 Co at 2.59", "height_over_the_clean_slab's_outermost_atom_A": 1.19, "most_displaced_atom_of_the_slab": "C, by 2.36 Å, with its neighbours 1 Co at 1.78, 1 Ru at 1.91, 2 Co at 1.95 Å", "adatom's_Bader_charge_e": 0.65, "adatom's_Hirshfeld_moment_muB_along_the_top_layer's": 0.28, "change_in_the_work_function_eV": -0.96, "atoms_around_the_adatom_A": "Ru 0.00 0.00 0.00; C 1.43 -0.82 -0.96; C 0.00 1.65 -0.96; C -1.43 -0.83 -0.96; Co -1.33 0.76 -2.08; Co 0.00 -1.53 -2.08; Co 1.35 0.78 -2.07; Co 2.58 -1.48 -2.15; Co 0.01 2.98 -2.15; Co -2.58 -1.49 -2.14"}}, "clean_surface": {"work_function_eV": {"RPBE": 5.33, "r²SCAN+rVV10": 5.59}, "top_layer's_d_band_centre_from_the_Fermi_level_eV": {"RPBE": {"Co": -1.45}}, "largest_Hirshfeld_moment_of_an_atom_muB": {"RPBE": 1.9, "r²SCAN+rVV10": 2.0}}, "free_atom": {"moment_muB": {"RPBE": 4.0, "r²SCAN+rVV10": 4.0}}, "notes_on_the_results": {"doubts": ["The search met a structure in which the atom has gone beneath the surface, or displaced or reacted with its atoms, and which is 0.80 eV lower in RPBE. So any barriers are those of a metastable adatom, and the barrier to that structure, which wasn't calculated, may be lower.", "In RPBE a path between sites that is lower than the hop leads down into a rearranged structure, on the corrected potential. It wasn't counted as a hop, so the atom may well sink or react before it hops, and no rates are given."]}, "run_times": ["r²SCAN+rVV10 relaxation of a bulk metal in the DFT code (2 atoms): 14 s on 8 vCPUs (AMD EPYC).", "r²SCAN+rVV10 relaxation of a clean slab (68 atoms): 349 s on 16 vCPUs (AMD EPYC).", "RPBE relaxation of a bulk metal in the DFT code (2 atoms): 13 s on 8 vCPUs (AMD EPYC).", "RPBE relaxation of a clean slab, 2 runs (68 atoms): 42 to 232 s each on 16 vCPUs (AMD EPYC).", "search for sites and paths on the learned potential PET-OMat-S v1.0.0 (69 atoms): 132 s on 8 vCPUs (AMD EPYC).", "RPBE single points that steer the search in the DFT code, 6 runs (69 atoms): 45 to 110 s each on 16 vCPUs (AMD EPYC).", "search for sites and paths on the learned potential PET-OMat-S v1.0.0, corrected to the DFT points so far, 6 runs (69 atoms): 114 to 428 s each on 8 vCPUs (AMD EPYC, Intel Xeon).", "RPBE points that settle a minimum, and its search for lower states, in the DFT code, 2 runs (69 atoms): 150 to 191 s each on 16 vCPUs (AMD EPYC).", "RPBE points that settle a saddle, and its search for lower states, in the DFT code, 2 runs (69 atoms): 268 to 274 s each on 16 vCPUs (AMD EPYC).", "RPBE single point of a clean slab, with the search for lower states, in the DFT code (68 atoms): 147 s on 16 vCPUs (AMD EPYC).", "RPBE states of a free atom in the DFT code (1 atoms): 16 s on 8 vCPUs (AMD EPYC).", "r²SCAN+rVV10 single point of a clean slab, with the search for lower states, in the DFT code (68 atoms): 285 s on 16 vCPUs (AMD EPYC).", "r²SCAN+rVV10 states of a free atom in the DFT code (1 atoms): 43 s on 8 vCPUs (AMD EPYC).", "r²SCAN+rVV10 points that settle a minimum, and its search for lower states, in the DFT code (69 atoms): 538 s on 16 vCPUs (AMD EPYC).", "r²SCAN+rVV10 points that settle a saddle, and its search for lower states, in the DFT code (69 atoms): 553 s on 16 vCPUs (AMD EPYC)."]}